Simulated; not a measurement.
{"formula": "Ba2IrPdN", "space_group": "P4/mmm", "property": "plasma frequency and Fermi velocity", "method": {"name": "r²SCAN+rVV10", "program": "The DFT code and BoltzTraP2 26.3.1", "known_error": "In our tests on 28 metals, its plasma frequencies missed the measured ones by 13% in the median and were mostly too high, most of all in the magnets Fe and FeSn, at 1.7 and 2.6 times the measured."}, "notes": ["BoltzTraP2 interpolated the bands from 175 irreducible k-points. The sums over the Fermi surface are at 300 K, without spin–orbit coupling. The plasma frequency is Drude's, unscreened. All electrons are taken to have one mean free path λ, which isn't calculated. Correlations that make electrons heavier are left out."], "caution": "Some of these results are doubtful; see the notes after them.", "structure": {"cell": {"a": 5.716, "c": 3.729}, "sites": [["Ba", "2e", 0, 0.5, 0.5], ["Ir", "1a", 0, 0, 0], ["Pd", "1c", 0.5, 0.5, 0], ["N", "1b", 0, 0, 0.5]], "relaxed_in": "r²SCAN+rVV10", "starting_structure": "a calculated one from the Alexandria database"}, "values": {"plasma_frequency_eV": 4.0, "rms_fermi_velocity_1e5_m_per_s": 5.32, "resistivity_times_mean_free_path_1e-16_ohm_m2": 20.7, "lowest_plasma_frequency_eV": 1.26, "highest_plasma_frequency_eV": 6.69, "resistivity_times_mean_free_path_along_best_axis_1e-16_ohm_m2": 7.82, "resistivity_times_mean_free_path_along_worst_axis_1e-16_ohm_m2": 118}, "ground_state": {"method": "r²SCAN+rVV10", "program": "dft", "energy_above_hull_meV_per_atom": 41, "magnetic_order": "none"}, "notes_on_the_results": {"notes": ["The plasma frequency is 1.26 eV in the ab plane and 6.69 along c, with a root mean square of 4.00. On their own k-mesh, these sums have 0.53 states per eV and atom at the Fermi level.", "The resistivity times λ is 118 × 10⁻¹⁶ Ω m² in the ab plane and 7.82 along c, with a harmonic mean of 20.7.", "Its free electrons move almost only along one direction. Such a metal often opens a gap by a Peierls distortion, which needs a larger cell or less symmetry than the relaxation allows."]}, "run_times": {"this_property": ["r²SCAN+rVV10 single point with band energies, 2 runs (5 atoms, 350 k-points): 13 s (bands at 74 k-points) and 14 s (bands at 175 k-points) on 4 vCPUs (AMD EPYC).", "r²SCAN+rVV10 single point with band energies (5 atoms, 350 k-points, bands at 320 k-points): 10 s on 16 vCPUs (AMD EPYC).", "BoltzTraP2, band interpolation and Boltzmann transport, 2 runs (5 atoms, 5 bands): 6 s (175 irreducible k-points) and 7 s (74 irreducible k-points) on 4 vCPUs (AMD EPYC).", "Together these used 5.3 vCPU-minutes."]}}